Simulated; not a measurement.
{"formula": "RbTlTiO3", "space_group": "Cmcm", "property": "band gap", "method": {"name": "HSE06, without phonons or spin–orbit coupling, but for the values that name the coupling", "program": "dft"}, "notes": ["HSE06's band edges were sought on its k-mesh, at points where the ground state's bands lie at or near their edges, and where its own levels pointed to a narrower gap. So a place that symmetry doesn't fix is usually taken from those bands, and is only rough.", "The change that spin–orbit coupling makes to the gap is from HSE06 made self-consistent with it.", "Coordinates of k are in the reciprocal axes of the conventional cell."], "values": {"band_gap_eV": 4.15, "gap_type": "indirect", "valence_top_at": "near k = (0.45, 0.14, 0.36)", "conduction_bottom_at": "zone-boundary point k = (0, 1, 0)", "least_direct_gap_eV": 4.29, "least_direct_gap_at": "near k = (0.48, 0.11, 0)", "band_gap_with_spin_orbit_eV": 4.09, "least_direct_gap_with_spin_orbit_eV": 4.19}, "structure": {"cell": {"a": 5.664, "b": 15.044, "c": 5.398}, "sites": [["Rb", "4c", 0, 0.2454, 0.25], ["Tl", "4c", 0, 0.5901, 0.25], ["Ti", "4c", 0, 0.9557, 0.25], ["O", "4c", 0, 0.8398, 0.25], ["O", "8e", 0.2214, 0, 0]], "relaxed_in": "r²SCAN", "starting_structure": "a calculated one, made by putting other elements into a structure from the Materials Project or the Crystallography Open Database and relaxing it with the learned potential PET-OMat"}, "ground_state": {"method": "r²SCAN", "program": "dft", "energy_above_hull_meV_per_atom": 17, "band_gap_eV": 3.26, "band_gap_with_spin_orbit_eV": 3.22, "magnetic_order": "none"}, "notes_on_the_results": {"on_the_method": {"known_error": "In our tests on 35 oxides of early transition metals to which it gave over 4 eV, HSE06's gap was always wider than the measured one, mostly an edge of absorption, by 1.0 eV on average."}}, "run_times": {"this_property": ["HSE06 single point with band energies, 2 runs (12 atoms): 20 s (24 k-points, bands at 4 k-points) and 22 s (3×3×3 k-mesh, bands at 3 k-points) on 16 vCPUs (Intel Xeon).", "HSE06+SOC single point with band energies (12 atoms, 3×3×3 k-mesh, bands at 3 k-points): 2.2 min on 16 vCPUs (Intel Xeon).", "Together these used 46 vCPU-minutes."]}}